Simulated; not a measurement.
{"title": "On bare bixbyite In₂O₃(111), GeCl₄ converts the oxide: one In atom leaves with Cl ligands, and the rest of the reagent stays", "sort": "conversion", "process": "A model of a step in thermal atomic layer etching. Materials and reagents are varied systematically, so this pair needn't be a known or workable etch.", "surface": "bare bixbyite In₂O₃(111). The reacting atom is one of the top In atoms, chosen for its low coordination. It starts with 5 O as neighbours.", "notation": "Each energy is that of its equation's right side less the left, so it's negative where energy is released. What isn't in square brackets is a gas.", "series": [{"series": "On oxides, GeCl₄ converts the oxide: a metal atom leaves with Cl ligands, and the rest of the reagent stays", "what_changes": "the surface", "here": "bare bixbyite In₂O₃(111)"}, {"series": "On the (111) face of a bixbyite oxide, GeCl₄ converts the oxide: a metal atom leaves with Cl ligands, and the rest of the reagent stays", "what_changes": "the compound", "here": "In₂O₃"}, {"series": "On bare bixbyite In₂O₃(111), a reagent converts the oxide: one In atom leaves with Cl ligands, and the rest of the reagent stays", "what_changes": "the reagent", "here": "GeCl₄"}, {"series": "On bare bixbyite In₂O₃(111), MCl₄ converts the oxide: one In atom leaves with Cl ligands, and the rest of the reagent stays", "what_changes": "the central atom M", "here": "Ge"}], "method": {"slab": "The slab was cut from the bulk crystal, with 3 trilayers, of which the lowest is held. Its back is bare and relaxed. For this record DFT relaxed all but the 40 held atoms of the slab's 120 (In₄₈O₇₂), in a periodic cell of 14.32 by 14.32 Å at 120° (1.78 nm²) that is 27.5 Å high.", "dft": "Plane-wave PAW DFT in our DFT code, with a cutoff of 570 eV (around which the plane waves fade out), the Γ point alone, Gaussian smearing of 0.02 eV and a dipole correction. Each gas is one molecule in a box, at the same cutoff. Structures were converged on r²SCAN+rVV10's own forces, to 0.03 eV/Å unless a doubt says otherwise, by our optimiser, in which a learned potential only chooses the next point. Each energy is then a single point with a search for lower electronic states, magnetic ones included. The values in HSE06-D3(BJ), rev-vdW-DF2, RPBE and ωB97M-V are such single points on r²SCAN+rVV10's structures, and not those methods' own minima or saddles. RPBE has no dispersion term, so can put a state that dispersion binds, as it does a large adsorbed molecule, far too high.", "search": "Each changed surface was searched with the potential PET-MAD-S 1.6, learned from r²SCAN without spin, with D3(BJ) added, in 432 relaxations from random starts, short hot dynamics, ligands placed anew and hops of anions. Only forms in which every ligand is whole and bonded to some metal atom or the new centre, and no other metal atom has moved by over 1.6 Å, were counted. Those counts include a deeper search, from new starts and with more moves of anions, for the surface with 1 Ge in place of its In atom, and 1 Cl adsorbed. Molecules' shapes and spins were searched with the learned potential OrbMol-v2. DFT relaxed the lowest one or few of each, and its own lowest is given. A lower form may exist."}, "known_errors": ["This sort of step hasn't been checked against measurements on surfaces.", "A search with twice the effort and another seed led DFT to a form of one of the changed surfaces over 0.1 eV lower in 11 of 46 repeated cases (by up to 1.33 eV). Those repeats were made without any deeper search. On halides, slabs with 1.5 to 2.1 times the atoms changed 12 cases' energies by 0.076 eV on average (2.1% of their mean size), and by at most 0.22. VASP, on the same structures and where it found the same total moments, changed 26 cases' energies by 0.035 eV on average (1.3% of their mean size), and by at most 0.18. A finer k-mesh changed 24 cases' energies by 0.007 eV on average (0.2% of their mean size), and by at most 0.08.", "With two or more ligands on the atom, one search alone can miss a far lower form. ", "Molecules and crystals passed our check of the changes between like cases, against measured or tabulated enthalpies, which include the vibrations that these energies lack. r²SCAN+rVV10's mean errors, with their shares of the enthalpies' mean size, were 0.17 eV (5%) for 19 sublimations of halides, 0.10 eV (9%) for 13 gaseous dimers and adducts, 0.31 eV (33%) for 9 gas reactions that each exchange two to four F for Cl (half of it from InF₃ alone) and 0.33 eV (35%) for 4 reactions that form gaseous acetylacetonates. In the first two groups its values mostly lie above the enthalpies. On r²SCAN+rVV10's structures the four shares were 4, 8, 50 and 52% in HSE06-D3(BJ); 11, 10, 39 and 46% in rev-vdW-DF2; 43, 42, 41 and 53% in RPBE; 4, 5, 35 and 24% in ωB97M-V.", "Energies are electronic ones, extrapolated to no smearing, with no zero-point, thermal or entropy terms and no spin–orbit coupling. They hold for this slab and coverage, and the slab's size wasn't varied for this case.", "These are differences between minima. No barrier was calculated, nor any decomposition of the ligands, and each gas is the one written molecule, though some would condense or form larger ones.", "A conversion counts from the free reagent and the bare surface, so it includes the binding of all that stays. The merely adsorbed reagent may lie far lower, so a negative value doesn't show that the oxide is etched."], "values": [{"quantity": "energy of the conversion", "definition": "[the starting surface] + GeCl₄ → [the surface with 1 Ge in place of its In atom, and 1 Cl adsorbed] + InCl₃", "eV": {"r²SCAN+rVV10": -0.83, "HSE06-D3(BJ)": -0.87, "rev-vdW-DF2": -0.82, "RPBE": -0.74, "ωB97M-V": -0.97}, "agreement": "The 4 methods with dispersion agree on the sign, and span 0.15 eV, or 18% of r²SCAN+rVV10's value. RPBE, without dispersion, has the same sign as r²SCAN+rVV10."}], "states": {"about": "All of these are r²SCAN+rVV10's, unless a key names another method. An atom's number is its place in the cell, and a bonded neighbour is any atom within about 1.3 times the sum of the covalent radii. A slab's gap and edges are those of the whole thin slab at its k-points, surface states and underside included, so they aren't the material's own. Where a molecule has no bound empty level, its LUMO is a state of its box. The dipole is the whole cell's, and is positive where its positive end is on top. Numbers differ from state to state. Positions are those of the reacting atom, its ligands and their bonded neighbours, or of the atoms around a vacancy, with the vacuum along +z.", "each": [{"state": "the starting surface", "formula": "In₄₈O₇₂", "bonded_neighbours_Å": {"In107": "O116 2.10, O78 2.13, O109 2.13, O110 2.15, O89 2.30"}, "bonds_that_tie_it_to_the_surface_Å": {"In107": [2.1, 2.13, 2.13, 2.15, 2.3]}, "bader_charges_e": {"In107": 1.91}, "gap_eV": {"r²SCAN+rVV10": 1.42, "HSE06-D3(BJ)": 2.39}, "band_edges_from_the_vacuum_eV": {"r²SCAN+rVV10": {"highest_filled": -6.51, "lowest_empty": -5.09}, "HSE06-D3(BJ)": {"highest_filled": -7.19, "lowest_empty": -4.8}}, "dipole_e_Å": 0.0, "positions_Å": "O78 5.51 3.12 10.99; O89 3.23 4.23 12.35; In107 5.17 3.21 13.09; O109 6.97 2.15 13.48; O110 5.53 5.29 13.48; O116 3.66 1.83 13.58"}, {"state": "GeCl₄", "formula": "GeCl₄", "bonded_neighbours_Å": {"Ge1": "Cl5 2.11, Cl3 2.11, Cl4 2.11, Cl2 2.11"}, "bader_charges_e": {"Ge1": 1.98, "Cl5": -0.49}}, {"state": "the surface with 1 Ge in place of its In atom, and 1 Cl adsorbed", "formula": "In₄₇GeO₇₂Cl", "other_starts_relaxed_by_dft_lie_higher_by_eV": [0.0, 0.15, 0.28], "bonded_neighbours_Å": {"Ge120": "O115 1.80, O78 1.83, O109 1.85, O108 1.89, O89 2.14"}, "bonds_that_tie_it_to_the_surface_Å": {"Ge120": [1.8, 1.83, 1.85, 1.89, 2.14]}, "ligands'_bonds_to_metal_atoms_Å": ["Cl: Cl121–In102 2.61, Cl121–In105 2.69"], "bader_charges_e": {"Ge120": 2.43, "Cl121": -0.66}, "gap_eV": {"r²SCAN+rVV10": 1.34, "HSE06-D3(BJ)": 2.32}, "band_edges_from_the_vacuum_eV": {"r²SCAN+rVV10": {"highest_filled": -6.67, "lowest_empty": -5.33}, "HSE06-D3(BJ)": {"highest_filled": -7.37, "lowest_empty": -5.05}}, "dipole_e_Å": -0.26, "positions_Å": "O78 5.54 3.10 11.03; O89 3.37 4.10 12.16; In102 3.55 6.10 12.93; In105 1.87 2.86 13.11; O108 6.79 2.30 13.28; O109 5.54 4.94 13.33; O115 4.00 1.97 13.41; Ge120 5.19 3.20 12.83; Cl121 2.16 4.93 14.80"}, {"state": "InCl₃", "formula": "InCl₃", "bonded_neighbours_Å": {"In1": "Cl2 2.30, Cl3 2.30, Cl4 2.30"}, "bader_charges_e": {"In1": 1.62, "Cl2": -0.54, "Cl3": -0.54, "Cl4": -0.54}, "homo_lumo_gap_eV": {"r²SCAN+rVV10": 4.79, "HSE06-D3(BJ)": 5.73}, "positions_Å": "In1 7.91 8.01 7.95; Cl2 7.73 6.33 9.51; Cl3 6.33 9.67 7.86; Cl4 9.68 8.03 6.49"}]}, "run_times": ["r²SCAN+rVV10 relaxation in our DFT code, with the learned potential PET-MAD choosing the steps, 5 runs (120 to 121 atoms): 43 to 267 s each on 16 vCPUs (AMD EPYC, Intel Xeon).", "r²SCAN+rVV10 single point in our DFT code, with a search for lower electronic states, 5 runs (120 to 121 atoms): 70 to 215 s each on 16 vCPUs (AMD EPYC, AMD EPYC 9755, Intel Xeon).", "search for low forms with the learned potential PET-MAD and D3(BJ), 3 runs (121 to 122 atoms): 1,446 to 3,714 s each on 16 vCPUs (AMD EPYC).", "search for low forms with the learned potential PET-MAD and D3(BJ), 2 runs (120 to 122 atoms): 1,525 to 2,192 s each on 32 vCPUs (AMD EPYC).", "rev-vdW-DF2 single point in our DFT code, with a search for lower electronic states, 2 runs (120 to 121 atoms): 56 to 150 s each on 16 vCPUs (AMD EPYC, Intel Xeon).", "RPBE single point in our DFT code, with a search for lower electronic states, 2 runs (120 to 121 atoms): 35 to 101 s each on 16 vCPUs (AMD EPYC, Intel Xeon).", "HSE06-D3(BJ) single point in our DFT code, with a search for lower electronic states (120 atoms): 15 s on one H100.", "ωB97M-V single point in our DFT code, with a search for lower electronic states (120 atoms): 31 s on one H200.", "search for a molecule's low forms with the learned potential OrbMol-v2, 2 runs (4 to 5 atoms): 9 to 12 s each on 8 vCPUs (AMD EPYC).", "r²SCAN+rVV10 relaxation of a molecule in our DFT code, with the learned potential OrbMol-v2 choosing the steps, 2 runs (4 to 5 atoms): 15 to 16 s each on 16 vCPUs (AMD EPYC).", "r²SCAN+rVV10 single point of a molecule in our DFT code, with a search for lower electronic states, 2 runs (4 to 5 atoms): 28 to 31 s each on 8 vCPUs (AMD EPYC).", "rev-vdW-DF2 single point of a molecule in our DFT code, with a search for lower electronic states, 2 runs (4 to 5 atoms): 21 s each on 8 vCPUs (AMD EPYC).", "RPBE single point of a molecule in our DFT code, with a search for lower electronic states, 2 runs (4 to 5 atoms): 10 to 11 s each on 8 vCPUs (AMD EPYC).", "HSE06-D3(BJ) single point of a molecule in our DFT code, with a search for lower electronic states (5 atoms): 8 s on one H200.", "ωB97M-V single point of a molecule in our DFT code, with a search for lower electronic states (5 atoms): 21 s on one H200.", "HSE06-D3(BJ) single point in our DFT code, with a search for lower electronic states (121 atoms): 583 s on 16 vCPUs (Intel Xeon).", "ωB97M-V single point in our DFT code, with a search for lower electronic states (121 atoms): 1,688 s on 16 vCPUs (Intel Xeon).", "HSE06-D3(BJ) single point of a molecule in our DFT code, with a search for lower electronic states (4 atoms): 27 s on 8 vCPUs (AMD EPYC).", "ωB97M-V single point of a molecule in our DFT code, with a search for lower electronic states (4 atoms): 55 s on 8 vCPUs (AMD EPYC)."]}